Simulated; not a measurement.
{"formula": "Sc6CoAg2", "space_group": "Amm2", "property": "orbital make-up of the electronic states", "method": {"name": "r²SCAN, with Löwdin's projections of the states", "program": "our DFT code", "known_error": "In our tests on 61 crystals, our DFT code and VASP agreed within 0.05 eV on a centre and 1 point on a share nine times in ten, but another choice of orbitals often changes a share by 10 to 60% of itself, and typically moves a centre by 0.1 eV, or by 0.3 for an early metal's d and 0.7 for a metal's p."}, "notes": ["Our DFT code projects the states on free atoms' orbitals, made orthogonal by Löwdin's method, and our own script averages over energy, so counts and shares are approximate.", "A shell's centre is the mean energy of the middle 80% of its filled states, over all its element's atoms, and its marks are the means around their 10% and 90% points. Its count includes its share of the bonds, so a formally empty shell has one too.", "Energies are from the Fermi level, and states are counted down to −12 eV, or −17 for Sc 3d. A shell may have gaps between its marks, so its centre is a mean and needn't be a level. Weight in a distant band can pull a mark far out, and the centre too.", "Densities of states are of both spins, and are converged to about 5%, except beside narrow peaks and in dips. Those at the Fermi level are averaged over about 0.1 eV, so beside a steep edge they take in its tail.", "The rest of the states lies in shells that aren't named, such as most elements' outer s, or in no orbital, as between the atoms. Most metals' empty p shells aren't projected on, so their neighbours' counts and shares take in part of that weight.", "The d shell of Sc is wide enough to take in part of the neighbours' states, so its weight in the filled states and at the Fermi level can be too high.", "The remaining notes are on the crystal's structure and ground state.", "r²SCAN puts the magnetic metals Cr, Fe and Co too low in energy beside many of their compounds, so one that has been made can seem unstable, most of all where that element is among its competing phases.", "r²SCAN can give a metal moments that are too large, or that the real one lacks, and can choose the wrong order."], "values": {"filled_shells": {"Sc 3d": {"electrons_per_atom": 1.9, "centre_eV": -1.27, "lower_mark_eV": -3.6, "upper_mark_eV": -0.2}, "Co 3d": {"electrons_per_atom": 8.0, "centre_eV": -1.89, "lower_mark_eV": -2.5, "upper_mark_eV": -1.1}, "Ag 4d": {"electrons_per_atom": 9.7, "centre_eV": -5.3, "lower_mark_eV": -5.5, "upper_mark_eV": -4.9}}, "states_at_the_fermi_level_per_eV_per_atom": 0.96, "mean_states_per_eV_per_atom_in_ranges_from_the_fermi_level": {"−1.5 to 0 eV": 0.82, "−0.3 to 0 eV": 1.12, "0 to 0.3 eV": 1.05, "0 to 1.5 eV": 1.18}, "shares_at_the_fermi_level_percent": {"Sc 3d": 71, "Co 3d": 6, "Ag 4d": 1, "the rest": 23}, "states_at_the_fermi_level_per_eV_per_atom_of_its_element": {"Sc 3d": 1.02, "Co 3d": 0.47, "Ag 4d": 0.048}}, "structure": {"cell": {"a": 3.424, "b": 14.384, "c": 7.647}, "sites": [["Sc", "2a", 0, 0, 0], ["Sc", "2b", 0.5, 0, 0.3746], ["Sc", "4d", 0, 0.1947, 0.383], ["Sc", "4e", 0.5, 0.1237, 0.7139], ["Co", "2a", 0, 0, 0.6384], ["Ag", "4e", 0.5, 0.1671, 0.0862]], "relaxed_in": "r²SCAN", "starting_structure": "a calculated one from the Alexandria database"}, "ground_state": {"method": "r²SCAN", "program": "our DFT code", "energy_above_hull_meV_per_atom": 63, "magnetic_order": "ferrimagnetic"}, "notes_on_the_results": {"notes": ["Within 1.5 eV of the Fermi level the density of states, per eV and atom and averaged over about 0.1 eV, is highest (1.44) at +0.85 eV. Within 1.5 eV of the Fermi level it is lowest (0.48) at −0.85 eV."]}, "run_times": {"this_property": ["Our DFT code, r²SCAN single point with density of states (9 atoms, 360 k-points, 1,900-point k-mesh for the density of states, spin-polarised): 84 s on 16 vCPUs (AMD EPYC)."]}}